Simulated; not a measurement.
{"material": "amorphous SiO₂/largely crystalline HfO₂ with an oxide layer of 75% Ga and 25% Eu", "family": "dipole layers between amorphous silica and largely crystalline hafnia", "design": {"dopant": "Eu", "codopant": "Ga", "share": 75}, "added_cations_1e14_per_cm2": {"Eu": 1.81, "Ga": 5.44}, "method": "Learned potentials made this structure. NEP89 quenched the two films, and PET-MAD relaxed them, and then, with every mass set to 25 u, melted the middle of the stack at 5000 K, held it at 3200 K for 4.5 ps, cooled it to 1400 K in 9 ps and then to 100 K, and relaxed it. r²SCAN in VASP at 420 eV (PAW, Γ point, dipole correction) then relaxed it for up to 12 steps, towards 0.12 eV/Å. Atoms tagged 0 stayed where the potentials put them, and those tagged 2 moved as one body. A threshold shift is the vacuum step of a blank, which is the same stack with a layer of HfO₂, less this stack's. The learned potential is poor for open 4f shells, so it melted Y in place of Eu, and only the DFT relaxation tells the two apart. There Eu is trivalent, with its 4f electrons held in the core, so their levels are left out of the gap. Our DFT code has no PAW file of Eu, Gd or Yb with 4f in the core, so VASP calculated these cells. The undoped ones are our DFT code's.", "check_against_measurements": "This method missed its check: for six elements, differences between mean shifts were 0.32 V off, where 0.25 was allowed and predicting no change gives 0.44. That supports a large change's direction, and not its size. The other quantities are unchecked. No measured shift was compared for Eu. No measured shift was compared for Ga.", "limits": "There is no silicon channel, gate metal or fixed charge, and the layer was put at the interface by hand. The potentials have no explicit long-range electrostatics. PET-MAD's energies favour large dipoles more than r²SCAN's do, so it probably exaggerates differences between layers. The slab's free faces can set its gap. The melt's height is fixed by an assumed volume for each oxide, which the added thickness mostly repeats.", "note": "This is one small glass. Its step scatters from glass to glass by 0.6 to 1.2 V, depending on the layer, so only the mean of many is a prediction. A state's shares are of its weight inside VASP's PAW spheres, and another division would give other shares.", "zero_of_the_shifts": "The blank only adds HfO₂ to HfO₂, which should shift nothing, yet its vacuum step lies 0.26 ± 0.05 V from that of the stack with no layer, for an unknown cause. So the zero of these shifts is unsure by about that much, and those from the blank were mostly more negative than the measured ones. This layer's mean shift is negative from the blank and positive from the stack with no layer, so the calculation doesn't show which way it moves a threshold.", "threshold_shift_of_all_cells_V": {"mean": -0.096, "standard_error": 0.076, "cells": 128, "mean_from_the_stack_with_no_layer": 0.169}, "r2SCAN": {"vacuum_step_hafnia_less_silica_eV": -2.407, "slab_gap_eV": 2.853, "highest_filled_state_shares": {"O": 0.9, "Si": 0.0, "Hf": 0.02, "Eu": 0.04, "Ga": 0.04}, "lowest_empty_state_shares": {"O": 0.22, "Si": 0.0, "Hf": 0.61, "Eu": 0.01, "Ga": 0.17}, "threshold_shift_V": 1.659, "largest_force_left_eV_per_angstrom": 0.08, "dopants": {"Eu": {"effective_coordination_number": 4.92, "oxygen_bond_angstrom": 2.323, "share_of_its_oxygens_on_Si": 0.2, "share_of_its_oxygens_on_Hf": 0.8}, "Ga": {"effective_coordination_number": 3.98, "oxygen_bond_angstrom": 1.878, "share_of_its_oxygens_on_Si": 0.46, "share_of_its_oxygens_on_Hf": 0.54}}, "Si_O_Si_bridges": 41, "oxygens_on_one_Si": 14, "O_O_bonds": 0}, "structure_from_the_learned_potentials": {"cell_angstrom": [10.5, 10.5, 29.0], "elements": "O Si Si O Si Si O O O O O O O O Si Si O Si O O Si O Si O O O O O O O O O Si Si Si Si O Si O O O O O O O O O Si Si Si O O Si O Si Si Si O O Si O Si O O O O O O O O Si O O O O Hf O Hf Hf O O Hf O O Hf O O O O O O O O O Hf O O O O Hf Hf O Hf Hf Hf O O Hf O Hf O O Hf Hf Hf O Hf O Hf Hf O Hf O O O O O O O O O O O O Hf O O Hf O O Hf Hf O O O Eu O O O Ga O O Ga Ga Ga Eu Ga O O O O O Ga O", "tags": "00111101010010011110101010000111100000111001111110000100010111100000100121211221211121122222111212121221122221222221121211111112212111122221121211111111111111111111", "positions_angstrom": [[3.792, 8.636, 7.774], [7.759, 6.128, 6.041], [9.744, 1.147, 9.532], [5.704, 6.621, 11.851], [10.45, 8.802, 9.067], [1.46, 10.381, 11.047], [2.529, 9.743, 5.845], [4.005, 5.091, 9.942], [0.84, 8.974, 7.648], [9.718, 7.332, 9.152], [9.82, 1.981, 8.176], [0.315, 0.647, 6.156], [0.894, 8.987, 10.393], [5.934, 2.507, 5.75], [5.158, 8.145, 8.515], [5.427, 0.019, 13.544], [7.821, 3.791, 12.078], [3.173, 1.252, 9.222], [1.524, 1.18, 15.215], [5.305, 6.587, 8.133], [0.534, 0.589, 13.99], [7.894, 6.068, 7.652], [2.895, 7.188, 13.501], [7.062, 10.428, 5.705], [6.501, 3.066, 9.785], [6.581, 5.103, 5.593], [7.075, 1.338, 7.903], [5.059, 8.904, 5.467], [7.426, 7.683, 5.632], [4.971, 8.4, 10.056], [5.211, 9.313, 12.404], [6.329, 0.442, 10.239], [7.908, 3.446, 10.506], [0.003, 4.905, 6.18], [1.467, 10.311, 6.929], [2.9, 5.617, 5.974], [6.392, 8.9, 7.772], [5.436, 4.038, 6.058], [1.939, 4.418, 11.551], [2.247, 8.37, 14.353], [8.766, 2.066, 10.429], [0.161, 3.307, 6.026], [8.515, 2.015, 5.854], [3.283, 7.636, 11.983], [7.798, 8.438, 11.29], [0.58, 1.104, 10.433], [3.056, 2.682, 9.997], [1.288, 4.667, 13.003], [6.107, 1.564, 9.165], [7.073, 1.446, 6.284], [10.377, 5.223, 7.778], [4.625, 1.343, 8.482], [3.629, 8.592, 6.138], [8.603, 4.912, 9.893], [6.535, 8.962, 6.133], [9.963, 1.967, 6.556], [4.356, 5.309, 8.398], [1.288, 10.454, 12.67], [9.2, 5.596, 5.458], [3.384, 3.964, 10.944], [2.946, 0.152, 10.431], [4.824, 7.947, 11.585], [9.407, 10.083, 9.152], [1.372, 5.433, 5.506], [4.016, 4.548, 5.387], [2.956, 5.472, 7.599], [5.168, 4.098, 7.673], [2.117, 0.875, 8.003], [10.462, 9.824, 14.97], [3.246, 7.139, 5.566], [9.157, 5.873, 8.631], [6.853, 0.596, 13.008], [4.314, 7.396, 23.613], [2.628, 3.237, 16.791], [0.817, 10.21, 23.568], [6.174, 10.309, 19.53], [4.458, 9.165, 19.933], [0.816, 3.59, 22.078], [4.317, 8.842, 22.091], [8.651, 3.771, 15.163], [6.069, 5.005, 21.597], [2.575, 9.33, 19.266], [8.006, 0.964, 19.437], [0.94, 5.205, 18.132], [4.316, 3.589, 22.081], [6.354, 9.405, 17.711], [1.934, 3.804, 14.247], [6.068, 10.255, 21.607], [0.816, 4.955, 23.553], [7.814, 10.209, 23.568], [7.818, 4.956, 23.553], [2.567, 5.004, 21.597], [6.4, 3.978, 17.605], [9.418, 8.708, 17.792], [3.767, 2.256, 18.126], [7.814, 2.152, 23.609], [6.238, 6.627, 19.056], [7.814, 7.396, 23.612], [7.363, 1.318, 16.494], [6.065, 6.252, 23.183], [9.526, 10.103, 19.304], [4.314, 2.15, 23.611], [0.816, 8.843, 22.094], [9.736, 4.611, 19.389], [7.606, 7.673, 18.009], [2.567, 2.475, 21.796], [9.566, 7.729, 21.802], [7.816, 8.843, 22.092], [9.565, 10.255, 21.612], [5.995, 4.808, 19.401], [6.065, 7.728, 21.8], [2.566, 10.256, 21.609], [9.565, 6.25, 23.183], [9.564, 1.008, 23.192], [2.566, 6.251, 23.183], [0.697, 9.046, 19.956], [0.525, 7.262, 17.965], [0.816, 2.152, 23.608], [7.694, 2.383, 18.026], [6.066, 1.004, 23.19], [0.302, 6.54, 16.098], [0.306, 7.805, 14.548], [4.03, 6.289, 14.149], [2.762, 0.725, 18.733], [0.968, 3.838, 20.064], [1.491, 6.274, 13.377], [7.454, 6.473, 16.504], [9.565, 2.476, 21.798], [4.32, 10.208, 23.565], [7.783, 3.87, 19.9], [4.317, 4.955, 23.554], [2.294, 7.043, 19.118], [9.406, 3.467, 17.779], [10.392, 0.739, 17.934], [6.976, 4.764, 15.591], [9.567, 5.004, 21.596], [6.064, 2.476, 21.797], [7.815, 3.591, 22.079], [2.567, 7.73, 21.801], [4.002, 4.122, 19.494], [3.638, 2.619, 14.898], [2.566, 1.006, 23.191], [7.774, 8.958, 19.921], [0.816, 7.396, 23.612], [5.172, 3.861, 14.951], [8.03, 6.508, 12.1], [9.391, 7.409, 13.408], [10.206, 4.522, 12.987], [9.918, 1.628, 13.544], [7.101, 10.013, 11.549], [1.684, 9.005, 17.398], [4.364, 3.86, 12.231], [2.33, 5.19, 19.599], [0.864, 0.001, 16.59], [5.96, 0.192, 16.342], [0.571, 4.08, 16.249], [5.172, 5.243, 13.163], [4.471, 1.417, 16.458], [5.606, 1.66, 18.911], [5.589, 9.707, 14.929], [6.875, 5.576, 13.823], [4.275, 1.161, 13.698], [8.998, 3.196, 13.414], [9.276, 6.471, 18.876]]}, "structure_after_r2SCAN": {"cell_angstrom": [10.5, 10.5, 29.0], "elements": "O Si Si O Si Si O O O O O O O O Si Si O Si O O Si O Si O O O O O O O O O Si Si Si Si O Si O O O O O O O O O Si Si Si O O Si O Si Si Si O O Si O Si O O O O O O O O Si O O O O Hf O Hf Hf O O Hf O O Hf O O O O O O O O O Hf O O O O Hf Hf O Hf Hf Hf O O Hf O Hf O O Hf Hf Hf O Hf O Hf Hf O Hf O O O O O O O O O O O O Hf O O Hf O O Hf Hf O O O Eu O O O Ga O O Ga Ga Ga Eu Ga O O O O O Ga O", "tags": "00111101010010011110101010000111100000111001111110000100010111100000100121211221211121122222111212121221122221222221121211111112212111122221121211111111111111111111", "positions_angstrom": [[3.792, 8.636, 7.774], [7.759, 6.128, 6.041], [9.756, 1.126, 9.521], [5.727, 6.572, 11.865], [10.455, 8.785, 9.058], [1.481, 10.341, 11.032], [2.529, 9.743, 5.845], [4.028, 5.079, 9.944], [0.84, 8.974, 7.648], [9.717, 7.323, 9.156], [9.82, 1.981, 8.176], [0.315, 0.647, 6.156], [0.905, 8.954, 10.382], [5.934, 2.507, 5.75], [5.158, 8.145, 8.515], [5.47, -0.079, 13.52], [7.858, 3.738, 12.068], [3.176, 1.238, 9.212], [1.618, 1.055, 15.214], [5.305, 6.587, 8.133], [0.603, 0.476, 13.996], [7.894, 6.068, 7.652], [2.941, 7.115, 13.525], [7.062, 10.428, 5.705], [6.503, 3.054, 9.787], [6.581, 5.103, 5.593], [7.075, 1.338, 7.903], [5.059, 8.904, 5.467], [7.426, 7.683, 5.632], [4.979, 8.352, 10.061], [5.226, 9.259, 12.363], [6.312, 0.434, 10.237], [7.921, 3.414, 10.49], [0.003, 4.905, 6.18], [1.467, 10.311, 6.929], [2.9, 5.617, 5.974], [6.392, 8.9, 7.772], [5.436, 4.038, 6.058], [1.982, 4.402, 11.54], [2.289, 8.291, 14.382], [8.767, 2.027, 10.424], [0.161, 3.307, 6.026], [8.515, 2.015, 5.854], [3.299, 7.555, 11.999], [7.873, 8.418, 11.258], [0.582, 1.066, 10.441], [3.053, 2.662, 9.992], [1.354, 4.584, 13.004], [6.106, 1.556, 9.159], [7.073, 1.446, 6.284], [10.377, 5.223, 7.778], [4.625, 1.343, 8.482], [3.629, 8.592, 6.138], [8.613, 4.876, 9.877], [6.535, 8.962, 6.133], [9.963, 1.967, 6.556], [4.356, 5.309, 8.398], [1.343, 10.381, 12.658], [9.2, 5.596, 5.458], [3.42, 3.934, 10.926], [2.961, 0.128, 10.414], [4.832, 7.885, 11.58], [9.413, 10.067, 9.141], [1.372, 5.433, 5.506], [4.016, 4.548, 5.387], [2.956, 5.472, 7.599], [5.168, 4.098, 7.673], [2.117, 0.875, 8.003], [10.538, 9.711, 14.972], [3.246, 7.139, 5.566], [9.157, 5.873, 8.631], [6.902, 0.512, 13.015], [4.422, 7.116, 23.536], [2.735, 3.041, 16.781], [0.924, 9.93, 23.491], [6.277, 10.061, 19.467], [4.564, 8.899, 19.881], [0.924, 3.31, 22.001], [4.424, 8.562, 22.014], [8.676, 3.611, 15.144], [6.176, 4.725, 21.52], [2.691, 9.052, 19.204], [8.096, 0.689, 19.366], [0.996, 4.992, 18.104], [4.423, 3.309, 22.004], [6.457, 9.16, 17.665], [2.046, 3.675, 14.191], [6.176, 9.975, 21.53], [0.923, 4.676, 23.476], [7.922, 9.93, 23.491], [7.926, 4.677, 23.476], [2.674, 4.724, 21.52], [6.508, 3.736, 17.556], [9.503, 8.474, 17.766], [3.875, 2.005, 18.068], [7.921, 1.872, 23.532], [6.35, 6.362, 19.03], [7.921, 7.117, 23.535], [7.502, 1.065, 16.464], [6.173, 5.972, 23.106], [9.633, 9.856, 19.262], [4.422, 1.87, 23.534], [0.924, 8.564, 22.017], [9.827, 4.365, 19.336], [7.699, 7.429, 17.996], [2.674, 2.195, 21.719], [9.674, 7.449, 21.725], [7.924, 8.563, 22.015], [9.672, 9.976, 21.535], [6.098, 4.55, 19.344], [6.173, 7.449, 21.724], [2.673, 9.976, 21.532], [9.673, 5.97, 23.106], [9.672, 0.728, 23.116], [2.673, 5.972, 23.106], [0.805, 8.762, 19.894], [0.6, 7.044, 17.95], [0.924, 1.872, 23.531], [7.788, 2.14, 17.986], [6.173, 0.724, 23.113], [0.344, 6.371, 16.087], [0.364, 7.68, 14.578], [4.073, 6.21, 14.168], [2.908, 0.43, 18.626], [1.062, 3.568, 19.994], [1.54, 6.18, 13.422], [7.532, 6.248, 16.5], [9.673, 2.197, 21.721], [4.428, 9.928, 23.488], [7.882, 3.604, 19.849], [4.425, 4.676, 23.477], [2.401, 6.795, 19.054], [9.49, 3.214, 17.751], [10.538, 0.497, 17.96], [7.009, 4.584, 15.559], [9.674, 4.724, 21.519], [6.172, 2.196, 21.72], [7.922, 3.311, 22.002], [2.674, 7.45, 21.724], [4.118, 3.845, 19.452], [3.7, 2.482, 14.888], [2.673, 0.727, 23.114], [7.869, 8.701, 19.876], [0.924, 7.116, 23.535], [5.202, 3.741, 14.936], [8.082, 6.445, 12.072], [9.46, 7.355, 13.424], [10.274, 4.408, 13.042], [9.999, 1.544, 13.586], [7.124, 9.977, 11.499], [1.77, 8.757, 17.354], [4.413, 3.798, 12.199], [2.43, 4.923, 19.511], [1.014, -0.182, 16.58], [6.071, -0.028, 16.295], [0.602, 3.881, 16.149], [5.21, 5.171, 13.16], [4.611, 1.262, 16.4], [5.71, 1.404, 18.86], [5.611, 9.541, 14.87], [6.918, 5.471, 13.835], [4.317, 1.056, 13.675], [9.028, 3.082, 13.378], [9.353, 6.222, 18.844]]}, "run_times": ["melt and quench of 2 cells with the learned potential PET-MAD, 64 runs (164 atoms): 3,142 to 5,667 s each on 4 vCPUs (AMD EPYC).", "r²SCAN relaxation in VASP, 128 runs (164 atoms): 1,102 to 7,473 s each on 16 vCPUs (AMD EPYC, Intel Xeon).", "HSE06 single point in VASP, 4 runs (164 atoms): 1,458 to 1,995 s each on 16 vCPUs (AMD EPYC, Intel Xeon)."]}